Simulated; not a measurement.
{"formula": "Na3WO4Cl", "space_group": "P4/nmm", "property": "lattice thermal conductivity", "of": {"temperature_K": 300}, "method": {"name": "the phonons' Boltzmann equation with three-phonon, four-phonon and isotope scattering, and wave-like tunnelling between branches, on forces from r²SCAN", "program": "The DFT code, and phono3py 4.13, with our own scripts for the force constants, the four-phonon rates and the isotopes' scattering", "known_error": "In our test of r²SCAN near 300 K on 7 crystals with such strongly damped phonons, it was typically a factor of 1.4 from the measured value, and mostly too low. Our first tests had four-phonon rates from the quartic constants alone. With this record's method, on r²SCAN's or r²SCAN+rVV10's forces from the DFT code, 68 crystals' conductivities near 300 K lay a median of 12% above their measured values, and missed them by a factor of 1.3 on average. Most of those have no molecular ion."}, "notes": ["The conductivity is a mean over directions, for the perfect lattice as it is at 0 K, whether or not that survives to this temperature.", "The force constants were fitted to the forces in 66 randomly displaced supercells, with Born charges found by perturbation theory with r²SCAN.", "The strongest bonds set the cubic forces' share, which says little of a loosely held atom.", "The carriers' medians are weighted by the heat that each mode carries, and that of the free path needn't be the product of the other two. These medians follow whichever modes still carry the heat, so more scattering can raise them.", "Branches are counted from the lowest at each wavevector.", "The phonons' mesh has 441 wavevectors, and a listed mode's share of the heat is that of all its equivalent wavevectors together. The modes nearest Γ also stand for the longer waves that the mesh misses, so their shares, and those of the lowest frequencies, depend on the mesh. The four-phonon rates are sampled at random, so the lifetime and share of a mode that is scattered mostly that way can be far off.", "Tunnelling between branches is in the conductivity, and is left out of the shares of the heat and of the medians.", "An element's sites are numbered in the order in which the structure lists them.", "Wavevectors q are in the reciprocal axes of the conventional cell.", "The values leave out spin–orbit coupling.", "The remaining notes are on the crystal's structure and ground state.", "In a wide-gap oxide of Ti, V, Nb, Ta, Mo or W, the gap in r²SCAN is typically 0 to 15% below the measured edge of absorption, by our tests."], "caution": "Some of these results are doubtful; see the notes after them.", "structure": {"origin_choice": 2, "cell": {"a": 7.466, "c": 5.31}, "sites": [["Na", "2c", 0.25, 0.25, 0.3536], ["Na", "4d", 0, 0, 0], ["W", "2b", 0.75, 0.25, 0.5], ["O", "8i", 0.25, 0.5593, 0.298], ["Cl", "2c", 0.25, 0.25, 0.8386]], "relaxed_in": "r²SCAN", "starting_structure": "a measured one from the Crystallography Open Database"}, "values": {"conductivity_W_per_m_K": 1.2, "conductivity_by_axis_W_per_m_K": {"a": 1.3, "b": 1.3, "c": 1.0}, "isotopically_pure_conductivity_W_per_m_K": 1.2, "conductivity_in_100_nm_grains_W_per_m_K": 1.1, "conductivity_by_axis_within_one_100_nm_grain_W_per_m_K": {"a": 1.2, "b": 1.2, "c": 0.91}, "frequency_below_which_heat_is_carried_in_100_nm_grains_cm-1": {"50%": 62, "90%": 319}, "percent_of_heat_by_the_lowest_three_branches_in_100_nm_grains": 50, "lattice_thermal_diffusivity_mm2_per_s": 0.58, "isochoric_heat_capacity_MJ_per_m3_K": 2.08, "heat_carriers": {"median_free_path_nm": 4.9, "median_speed_km_per_s": 1.8, "median_lifetime_ps": 2.7, "percent_of_heat_capacity_that_carries_half_the_heat": 2.4}, "frequency_below_which_heat_is_carried_cm-1": {"50%": 58, "90%": 280}, "percent_of_heat_by_frequency_cm-1": {"0 to 100": 64, "100 to 200": 21, "200 to 300": 6, "300 to 400": 2, "400 to 500": 0, "500 to 600": 0, "600 to 700": 0, "700 to 800": 0, "800 to 900": 7}, "percent_of_heat_by_branch": {"1": 16, "2": 21, "3": 17, "4": 3, "5": 3, "6": 1, "7 to 54": 39}, "modes_that_carry_the_most_heat": [{"branch": 3, "at": "q = (1/7, 0, 0)", "equivalent_wavevectors": 4, "frequency_cm-1": 28, "speed_km_per_s": 4.2, "lifetime_ps": 10, "percent_of_heat": 4.2}, {"branch": 2, "at": "q = (1/7, 0, 1/9)", "equivalent_wavevectors": 8, "frequency_cm-1": 24, "speed_km_per_s": 2.4, "lifetime_ps": 16, "percent_of_heat": 4.0}, {"branch": 3, "at": "q = (1/7, 0, 1/9)", "equivalent_wavevectors": 8, "frequency_cm-1": 38, "speed_km_per_s": 3.7, "lifetime_ps": 3.6, "percent_of_heat": 2.2}, {"branch": 2, "at": "q = (1/7, 0, 0)", "equivalent_wavevectors": 4, "frequency_cm-1": 16, "speed_km_per_s": 2.5, "lifetime_ps": 15, "percent_of_heat": 2.2}, {"branch": 3, "at": "q = (1/7, 1/7, 0)", "equivalent_wavevectors": 4, "frequency_cm-1": 38, "speed_km_per_s": 4.0, "lifetime_ps": 6.3, "percent_of_heat": 2.1}, {"branch": 1, "at": "q = (1/7, 1/7, 1/9)", "equivalent_wavevectors": 8, "frequency_cm-1": 27, "speed_km_per_s": 2.3, "lifetime_ps": 10.0, "percent_of_heat": 2.1}, {"branch": 3, "at": "q = (0, 0, 1/9)", "equivalent_wavevectors": 2, "frequency_cm-1": 29, "speed_km_per_s": 3.9, "lifetime_ps": 8.6, "percent_of_heat": 1.8}, {"branch": 3, "at": "q = (1/7, 1/7, 1/9)", "equivalent_wavevectors": 8, "frequency_cm-1": 46, "speed_km_per_s": 3.6, "lifetime_ps": 3.3, "percent_of_heat": 1.7}], "heat_capacity_weighted_anharmonic_linewidth_percent_of_frequency": 5.4, "cubic_forces_at_classical_thermal_displacements_percent_of_harmonic": 17, "four_phonon_percent_of_heat_carrying_phonons_scattering": 19, "tunnelling_percent_of_conductivity": 23}, "ground_state": {"method": "r²SCAN", "program": "dft", "energy_above_hull_meV_per_atom": 3, "magnetic_order": "none"}, "notes_on_the_results": {"notes": ["The isotopes' scattering is by Tamura's formula, with each atom's density of modes from our own sum over 18,518 wavevectors, in place of phono3py's widths.", "The four-phonon rates are our own sum of the golden rule. Beside the quartic constants, their amplitude has the cubic ones in second order, which cancel much of the quartic term where stiff bonds swing.", "Resonances, which the three-phonon rates already count, are subtracted from the four-phonon ones, and a rate that then falls below zero is set to zero.", "The conductivity would be 26% higher without four-phonon scattering, and unchanged in the relaxation-time approximation.", "Our own correction for the longest sound waves, which phono3py's mesh samples poorly, gives 8% of the conductivity.", "The grains' walls are taken to scatter every phonon. The conductivity in grains includes 0.27 W/(m K) of tunnelling, which was calculated again with the walls' scattering added to the modes' widths. The values by axis within one grain include tunnelling.", "Tunnelling isn't calculated again for the mean values without four-phonon scattering and with one isotope of each element, but is held at 0.27 W/(m K).", "By the fitted force constants, the lowest optical mode at Γ is 70 cm⁻¹, moving the atoms mostly along c, with 75% of its kinetic energy on W and 25% on O; and the lowest mode of the waves that double the cell, at X, is 49 cm⁻¹, moving the atoms mostly along c, with 58% of its kinetic energy on W, 19% on O and 15% on Na (11% on Na2). A mode can be low because its atoms are heavy, so these shares needn't show which atom is held most loosely.", "At 300 K its phonons are strongly damped. Heat then also shifts their frequencies, which is left out, and can change the value by a third or more.", "A separate calculation of its harmonic spectrum, by frozen waves, found no imaginary mode at its own wavevectors."]}, "run_times": {"this_property": ["Drawing of randomly displaced supercells: 2 s on 4 vCPUs (AMD EPYC).", "r²SCAN single point, 60 runs: from 7 s (90 atoms, 2 k-points) to 21 s (90 atoms, 2×2×2 k-mesh) on 16 vCPUs (AMD EPYC), summing to 10 min.", "r²SCAN single point, 10 runs: from 14 s to 19 s (both of those: 54 atoms, 4 k-points) on 4 vCPUs (AMD EPYC), summing to 2.7 min.", "r²SCAN DFPT permittivity and Born charges with their ground state (18 atoms, 45 k-points, further k-points of its own for the field's response): 20 s on 16 vCPUs (Intel Xeon).", "phono3py and our own script, phonon Boltzmann transport with three-phonon scattering and randomly sampled four-phonon processes, after a fit of force constants to given forces (18 atoms, 441 three-phonon q-points): 10 min on 16 vCPUs (AMD EPYC).", "Together these used 5.8 vCPU-hours."]}}